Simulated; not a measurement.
{"formula": "Ba2SmInSe5", "space_group": "Cmc2_1", "property": "electric field gradients and quadrupole couplings", "method": {"name": "r²SCAN+rVV10", "program": "our DFT code", "known_error": "In our tests on 74 crystals, 83 quadrupole couplings of various elements lay typically 10% from the measured ones, and within 25% four times in five, though small ones can be far off."}, "notes": ["The gradients are for atoms at rest. Vzz is the tensor's principal value of largest size. A coupling is the size of eQVzz/h, for the isotope's tabulated quadrupole moment Q (Stone, IAEA, INDC(NDS)-0833, 2021). A site's number counts its element's sites in the structure's order.", "Spin–orbit coupling is left out, which can move the gradients at and beside In. In our tests it moved some heavy elements' by next to nothing, and Bi's in Bi₂Se₃ by over half.", "Any hyperfine field from the 4f moments of Sm is left out.", "The remaining notes are on the crystal's structure and ground state.", "Sm is calculated as trivalent, with its 4f electrons held in the core, so their moment and levels are left out. Its PAW file is pslibrary's, regenerated with an added f projector that was set by agreement with VASP.", "Sm's empty 4f level may really lie below the conduction band, and narrow the gap.", "The gap in r²SCAN+rVV10 is typically 20 to 30% too narrow, by our tests."], "caution": "Some of these results are doubtful; see the notes after them.", "structure": {"cell": {"a": 4.302, "b": 18.905, "c": 13.325}, "sites": [["Ba", "4a", 0, 0.1164, 0], ["Ba", "4a", 0, 0.1312, 0.3675], ["Sm", "4a", 0, 0.211, 0.6646], ["In", "4a", 0, 0.4486, 0.2449], ["Se", "4a", 0, 0.0481, 0.6322], ["Se", "4a", 0, 0.2909, 0.021], ["Se", "4a", 0, 0.3143, 0.3158], ["Se", "4a", 0, 0.3588, 0.6813], ["Se", "4a", 0, 0.4948, 0.9166]], "relaxed_in": "r²SCAN+rVV10", "starting_structure": "a measured one from the Crystallography Open Database"}, "values": {"sites": {"Ba1": {"Vzz_1e21_V_per_m2": -4.87, "asymmetry": 0.51, "isotope": "137Ba", "quadrupole_coupling_size_MHz": 27.8, "highest_NQR_line_MHz": 14.5}, "Ba2": {"Vzz_1e21_V_per_m2": -4.26, "asymmetry": 0.72, "isotope": "137Ba", "quadrupole_coupling_size_MHz": 24.3, "highest_NQR_line_MHz": 13.2}, "Sm": {"Vzz_1e21_V_per_m2": null}, "In": {"Vzz_1e21_V_per_m2": 9.82, "asymmetry": 0.85, "Vzz_axis": "towards a neighbouring Se", "isotope": "115In", "quadrupole_coupling_size_MHz": 183, "highest_NQR_line_MHz": 28.7}, "Se1": {"Vzz_1e21_V_per_m2": -21.2, "asymmetry": 0.86}, "Se2": {"Vzz_1e21_V_per_m2": 1.96, "asymmetry": 0.9}, "Se3": {"Vzz_1e21_V_per_m2": 13.9, "asymmetry": 0.26}, "Se4": {"Vzz_1e21_V_per_m2": 2.92, "asymmetry": 0.06}, "Se5": {"Vzz_1e21_V_per_m2": 27.0, "asymmetry": 0.01}}}, "ground_state": {"method": "r²SCAN+rVV10", "program": "our DFT code", "energy_above_hull_meV_per_atom": 0, "magnetic_order_without_4f_moments": "none"}, "notes_on_the_results": {"notes": ["In 10²¹ V/m², Vzz comes out as −2.63 (asymmetry 0.93) at Sm. That isn't given as a value, since the 4f electrons are frozen as a round shell, which leaves out their own gradient.", "By Löwdin's projections, In's p orbital along the axis of Vzz holds 0.51 electrons, and the two across it 0.56 each on average. These counts move charge from anions to cations, so they compare only between sites with like neighbours, and to about 0.03 electron. In our tests an imbalance of under 0.2 electron followed the gradient poorly.", "Where the asymmetry is near 1, Vzz's sign and axis say little."]}, "run_times": {"this_property": ["Our DFT code, r²SCAN+rVV10 single point with electric field gradients (18 atoms, 80 k-points): 25 s on 16 vCPUs (AMD EPYC).", "Our DFT code, r²SCAN+rVV10 single point (18 atoms, 80 k-points): 36 s on 16 vCPUs (AMD EPYC).", "Together these used 16 vCPU-minutes."]}}